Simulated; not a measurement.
{"formula": "C9H17NO3", "space_group": "P2_1", "property": "spin–orbit splittings at the band edges", "method": {"name": "r²SCAN with spin–orbit coupling", "program": "dft", "known_error": "In our tests on 11 semiconductors with no atom heavier than tellurium, r²SCAN's split-off energies were typically 5% under the measured ones (in Carrier and Wei, arXiv:cond-mat/0403409), while its gaps are usually too narrow, and its spin splittings have had only one test against measurement (Sakano et al., arXiv:1205.3005)."}, "notes": ["The bands, and so the gap, were made self-consistent with spin–orbit coupling, with no atom moved.", "Coordinates of k are in the reciprocal axes of the conventional cell.", "The remaining notes are on the crystal's structure and ground state.", "In a crystal of molecules, the gap in r²SCAN+rVV10 was typically 35 to 45% narrower than by G₀W₀ in our tests."], "values": {"r²SCAN_gap_without_the_coupling_eV": 5.38, "r²SCAN_gap_with_the_coupling_eV": 5.38, "valence_top_at": "zone-boundary point k = (0.5, 0, 0)", "conduction_bottom_at": "near k = (0.29, 0.04, 0.17)", "valence_spin_splitting_meV": 0, "valence_spin_splitting_coefficient_α_eV_Å": "under 0.05", "conduction_spin_splitting_meV": 1}, "structure": {"cell": {"a": 5.818, "b": 10.959, "c": 7.608, "beta": 85.69}, "sites": [["C", "2a", -0.0176, 0, 0.1345], ["C", "2a", 0.1501, 0.0152, 0.651], ["C", "2a", 0.2125, 0.7019, 0.9132], ["C", "2a", 0.231, 0.5632, 0.9188], ["C", "2a", 0.3086, 0.1945, 0.479], ["C", "2a", 0.3598, 0.0974, 0.6145], ["C", "2a", 0.4189, 0.7652, 0.9888], ["C", "2a", 0.4323, 0.7313, 0.1803], ["C", "2a", 0.4323, 0.5212, 0.4526], ["H", "2a", -0.0014, 0.5694, 0.3], ["H", "2a", 0.1084, 0.9695, 0.5301], ["H", "2a", 0.0528, 0.7309, 0.9861], ["H", "2a", 0.0917, 0.8521, 0.2431], ["H", "2a", 0.1576, 0.2483, 0.5239], ["H", "2a", 0.1833, 0.9454, 0.7486], ["H", "2a", 0.2017, 0.7313, 0.7765], ["H", "2a", 0.2754, 0.1495, 0.3554], ["H", "2a", 0.2529, 0.5327, 0.054], ["H", "2a", 0.2996, 0.124, 0.8923], ["H", "2a", 0.382, 0.5302, 0.8392], ["H", "2a", 0.2854, 0.5792, 0.4923], ["H", "2a", 0.4553, 0.2557, 0.4558], ["H", "2a", 0.397, 0.8642, 0.9828], ["H", "2a", 0.4217, 0.2403, 0.0877], ["H", "2a", 0.382, 0.4582, 0.3508], ["H", "2a", 0.5237, -0.0333, 0.4346], ["O", "2a", 0.0588, 0.3965, 0.7822], ["O", "2a", 0.1774, 0.0401, 0.0991], ["O", "2a", 0.287, 0.7707, 0.2963], ["N", "2a", 0.4009, 0.1538, 0.7858]], "relaxed_in": "r²SCAN+rVV10", "starting_structure": "a measured one from the Crystallography Open Database"}, "ground_state": {"method": "r²SCAN+rVV10", "program": "dft", "energy_above_hull_meV_per_atom": 79, "magnetic_order": "none"}, "notes_on_the_results": {"notes": ["Without the coupling, neither edge is a threefold level that lies clear of the other bands, so no split-off energy is given.", "Spins at the valence edge: the band's two branches lie within 1 meV of each other. Near the zone-boundary point k = (0.5, 0, 0) they have no splitting that is linear in k, or one with a coefficient under 0.05 eV Å. The fit gives about 0.006, which is too small to be resolved here.", "Spins at the conduction edge: the band's two branches lie within 1 meV of each other. The edge is a valley away from the k-points at which time reversal makes them meet, so it has no linear coefficient.", "The remaining notes are on the crystal's structure and ground state.", "Its volume ends 8% smaller than in the measured structure from which it began. The calculation leaves out thermal and zero-point expansion."]}, "run_times": {"this_property": ["r²SCAN single point, 2 runs (60 atoms): 6 s (24 k-points) and 21 s (84 k-points) on 16 vCPUs.", "r²SCAN single point with band energies, 3 runs (60 atoms, 24 k-points): from 17 s (bands at 17 k-points) to 39 s (bands at 76 k-points) on 16 vCPUs (Intel Xeon), summing to 79 s.", "r²SCAN+SOC single point with band energies (60 atoms, 24 k-points, with a search for the band edges over many further k-points): 1.8 min on 16 vCPUs (Intel Xeon).", "Together these used 57 vCPU-minutes."]}}